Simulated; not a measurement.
{"formula": "NaV(HPO4)2", "space_group": "C2/c", "property": "refractive index and optical absorption", "method": {"name": "r²SCAN+U by independent particles, moved to HSE06's gap, without excitons, local fields, phonons or spin–orbit coupling", "program": "dft", "known_error": "We have no test on magnets, and in our tests on 54 other crystals with direct gaps over 1.2 eV, it missed the refractive index measured below the gap by 3% on average."}, "notes": ["In a magnet one shift for all transitions is crude, and those within an ion's own shell, which colour many such crystals, are missing.", "The onsets share the error of HSE06's gap. In our tests on seven magnetic oxides of Ti or V, HSE06's gap was 0.9 to 2.2 eV wider than the measured one.", "The remaining notes are on the crystal's structure and ground state.", "In our tests on oxides, the gap in r²SCAN with a U missed measured ones by 0.5 eV on average, and was about as often too wide as too narrow.", "r²SCAN+U can choose the wrong magnetic order, or give one to a crystal that really has none."], "structure": {"cell": {"a": 7.909, "b": 9.804, "c": 8.562, "beta": 107.93}, "sites": [["Na", "4c", 0.25, 0.25, 0], ["V", "4e", 0, 0.1465, 0.25], ["H", "8f", 0.1889, 0.4824, 0.5514], ["P", "8f", 0.2209, 0.0993, 0.6428], ["O", "8f", 0.0606, 0.1475, 0.5049], ["O", "8f", 0.1467, 0.4811, 0.4293], ["O", "8f", 0.1752, 0.0008, 0.7637], ["O", "8f", 0.1815, 0.2829, 0.2491]], "relaxed_in": "r²SCAN+U (U = 1 eV on V)", "starting_structure": "a calculated one from the Open Quantum Materials Database"}, "values": {"refractive_index_at_long_wavelengths": 1.61, "electronic_permittivity": 2.59, "refractive_index_at_589_nm": 1.63, "refractive_index_at_589_nm_by_polarisation": {"at 28° from c": 1.61, "at 46° from a": 1.64, "along b": 1.64}, "birefringence_at_long_wavelengths": 0.03, "birefringence_at_589_nm": 0.032, "abbe_number": 53, "onset_of_direct_absorption_at_1_per_μm_eV": 3.68, "onset_above_band_gap_eV": 0.3, "onset_of_direct_absorption_at_10_per_μm_eV": 5.41, "direct_absorption_at_589_nm_per_μm": 0, "efficiency_of_an_ideal_solar_cell_0.5_μm_thick_by_direct_absorption_percent": 0.2}, "ground_state": {"method": "r²SCAN+U", "program": "dft", "energy_above_hull_meV_per_atom": 3, "magnetic_order": "antiferromagnetic"}, "notes_on_the_results": {"notes": ["Every transition is moved up by 1.61 eV, which makes the least direct gap 3.38 eV, as in HSE06. That is also its band gap, to within 0.02 eV.", "The transition across r²SCAN+U's least direct gap is forbidden or nearly so: its Kane energy 2|p|²/m is under 0.01 eV. No transition at that point up to 3.0 eV higher has a mean Kane energy of 1 eV.", "Some polarisation reaches 1 per μm at 3.65 eV, and each has done so by 4.63 eV. But they don't all reach it at once until 5.33 eV.", "Up to 10 eV, the mean ε₂, smoothed by 0.1 eV, has 6 peaks, of which the lowest in energy and the most prominent are 0.75 at 5.5 eV, 0.96 at 7.4 eV, 2.1 at 8.7 eV and 1.6 at 9.4 eV."]}, "run_times": {"this_property": ["HSE06 single point with band energies (56 atoms, 20 k-points, bands at 6 k-points, spin-polarised): 90 s on 32 vCPUs (Intel Xeon).", "r²SCAN+U single point with independent-particle optics (56 atoms, 64 k-points, 330 bands, k·p interpolation between the k-points, spin-polarised): 7.2 min on 16 vCPUs (Intel Xeon).", "r²SCAN+U single point with independent-particle optics (56 atoms, 64 k-points, 1 k-point for the optics, 95 empty bands, spin-polarised): 2.0 min on 16 vCPUs (Intel Xeon).", "Together these used 3.2 vCPU-hours."]}}